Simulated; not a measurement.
{"series": "A molecule breaks one of a surface atom's bonds (the etchant: Cl₂; the proton's relay: none; the surface: Si₀.₅Ge₀.₅(100)-(2×1), with one Cl on each dimer atom; the site: 4; the atom's end groups: Cl; the atom's bonds to the solid: 3; the kind of bond: one to the solid)", "what_changes": "the bond", "about": "These values are gathered from the members' own records, and the series may have further members that aren't given here. A pair of members is compared in the methods that have both. The methods disagree on it if two put it in opposite orders, each by more than any stated margin, and it's otherwise too close to tell if one is within that margin. Signs are counted likewise. A percentage is null where the mean size is within the margin. Agreement between methods doesn't show that they're right.", "quantities": [{"quantity": "the reaction energy, in eV", "methods_and_checks": ["Plane-wave PAW DFT on slabs in VASP 6.6.1, with no zero-point terms. A learned potential proposed the structures, r²SCAN+rVV10 converged them, and any other method is a single point on those. Where 17 saddles from the same search were set against experiments, mostly for small molecules on silicon and metals, r²SCAN+rVV10's energy from the gas was off by 0.38 eV on average (70% of their mean size), and too low in 16. Against seven measured activation energies of eliminations from silanes, halodisilanes and germanes in the gas, r²SCAN+rVV10 with zero-point terms was off by 0.18 eV on average (8%), and missed our mark on the changes between like reactions (0.28 eV off, or about 100% of their mean size). On those molecules ωB97M-V (7%) and CCSD(T) (5%) met our marks. The highest step of one atom's removal didn't predict the measured activation energies of eight whole etches of Si and SiO₂, and missed our mark. Three of those, all by halogens or their atoms, had a stage for which no path to a stable product was found, and the other five were off by 0.8 eV on average (about 80%). These checks, and any counts of repeated searches, are from calculations in our DFT code, another code. The quickest 26 of 28 steps that were searched afresh in both codes had the same sort of outcome, though in one a search found only a part of the path. Their r²SCAN+rVV10 barriers and other energies differed by a mean 0.018 eV (under 2%), and by at most 0.05 eV but for two reaction energies (0.13 and 0.28 eV), whose searches probably found different products. The other 2 weren't compared. RPBE has no dispersion term, so can put a state that dispersion binds, as it does a large adsorbed molecule, far too high. The methods' agreement is therefore also counted without it."], "members": [{"member": "to *Ge (a back bond)", "note": "Its own record lists a doubt. A search for the etchant's first reaction there has a record of its own.", "r²SCAN+rVV10": -1.65, "HSE06-D3(BJ)": -1.5, "rev-vdW-DF2": -1.58, "RPBE": -0.22}, {"member": "to *GeCl (a dimer bond)", "note": "Its own record lists a doubt. A search for the etchant's first reaction there has a record of its own.", "r²SCAN+rVV10": -1.7, "HSE06-D3(BJ)": -1.57, "rev-vdW-DF2": -1.6, "RPBE": -0.08}], "agreement": {"margin": 0.03, "all methods but RPBE": {"on_each_member's_sign": {"agree": 2, "disagree": 0}, "on_each_pair's_order": {"agree": 0, "disagree": 0, "too_close_to_tell": 1}}, "all methods": {"on_each_member's_sign": {"agree": 2, "disagree": 0}, "on_each_pair's_order": {"agree": 0, "disagree": 1}}, "HSE06-D3(BJ) against r²SCAN+rVV10": {"on_each_member's_sign": {"agree": 2, "disagree": 0}, "on_each_pair's_order": {"agree": 1, "disagree": 0}, "mean_difference": 0.14, "mean_absolute_difference_as_percent_of_the_mean_size": 8.4, "mean_absolute_difference_in_changes_between_members_as_percent_of_their_mean_size": 40.0}, "rev-vdW-DF2 against r²SCAN+rVV10": {"on_each_member's_sign": {"agree": 2, "disagree": 0}, "on_each_pair's_order": {"agree": 0, "disagree": 0, "too_close_to_tell": 1}, "mean_difference": 0.085, "mean_absolute_difference_as_percent_of_the_mean_size": 5.1, "mean_absolute_difference_in_changes_between_members_as_percent_of_their_mean_size": 60.0}, "RPBE against r²SCAN+rVV10": {"on_each_member's_sign": {"agree": 2, "disagree": 0}, "on_each_pair's_order": {"agree": 0, "disagree": 1}, "mean_difference": 1.52, "mean_absolute_difference_as_percent_of_the_mean_size": 91.0, "mean_absolute_difference_in_changes_between_members_as_percent_of_their_mean_size": 380.0}}}]}